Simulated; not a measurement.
{"formula": "Y4InC2Bi", "space_group": "P-6m2", "property": "relaxed structure and formation energy", "method": {"name": "r²SCAN", "program": "dft", "known_error": "On alloys and other crystals with few anions or none in our tests, it missed measured formation enthalpies by 0.05 eV per atom and volumes by 1.5% on average. Its competing phases and elements may have used any of our builds. Put on one zero, their energies agreed within 0.13 meV per atom in nine of ten, but about one magnetic run in fifty ended in another state."}, "notes": ["A learned potential took the relaxation's first steps, and DFT finished it. No distortion of lower symmetry was looked for, except any that an order of spins or orbitals brings, so the crystal may be unstable against one.", "The values with spin–orbit coupling rest on a further run, with no atom moved. All the others leave it out.", "The hull is built from a list of measured and predicted phases of these elements, in the same method. Most of those were relaxed by a learned potential and then loosely by DFT, which in a few left the potential's cell as it was.", "In our tests the cohesive energies of 22 transition metals missed by 0.4 eV per atom on average, and a compound carries its elements' errors in proportion.", "Without spin–orbit coupling, which lowers free atoms of Tl, Pb, Bi and Po, the cohesive energy is too high.", "The states at the Fermi level are averaged over about 0.1 eV.", "A label such as Y1 counts that element's sites, in the structure's order.", "Our list of phases has no other structure of this formula, so none was compared."], "values": {"formation_energy_eV_per_atom": -0.638, "energy_above_hull_meV_per_atom": 96, "cohesive_energy_eV_per_atom": 5.19, "band_gap_eV": 0.0, "states_at_fermi_level_per_eV_per_atom": 0.25, "unenhanced_sommerfeld_coefficient_mJ_per_K2_per_mol_of_atoms": 0.59, "density_g_per_cm3": 6.38, "volume_Å3_per_atom": 22.9, "magnetic_order": "none", "formation_energy_with_spin_orbit_eV_per_atom": -0.635, "band_gap_with_spin_orbit_eV": 0.0, "states_at_fermi_level_with_spin_orbit_per_eV_per_atom": 0.26, "dimensions_of_bonding": 3, "is_polar": false, "nearest_neighbours_Å": {"Y–C": 2.47, "Y–Bi": 3.35, "Y–In": 3.38}, "neighbours": {"Y1": "3 C at 2.47 Å, 3 Bi at 3.35 Å and 9 Y (3 at 3.41 and 6 at 3.66 Å)", "Y2": "3 C at 2.53 Å, 3 In at 3.38 Å and 9 Y (3 at 3.41 and 6 at 3.66 Å)", "In": "6 Y at 3.38 Å and 6 In at 3.66 Å [anticuboctahedron]", "C": "6 Y (3 at 2.47 and 3 at 2.53 Å) [CY₆ octahedron, angles 86 to 96°]", "Bi": "6 Y at 3.35 Å and 6 Bi at 3.66 Å [anticuboctahedron]"}, "lowest_mixture_of_other_formulas": [{"formula": "Y3InC", "space_group": "Pm-3m", "share_of_atoms": 0.43, "formation_energy_eV_per_atom": -0.691, "structure_is_from": "the Materials Project"}, {"formula": "Y4C7", "space_group": "P2_1/c", "share_of_atoms": 0.258, "formation_energy_eV_per_atom": -0.451, "structure_is_from": "the Materials Project"}, {"formula": "YBi", "space_group": "Fm-3m", "share_of_atoms": 0.25, "formation_energy_eV_per_atom": -1.128, "structure_is_from": "the Materials Project"}, {"formula": "Y3In5", "space_group": "Pnma", "share_of_atoms": 0.062, "formation_energy_eV_per_atom": -0.621, "structure_is_from": "the Materials Project"}], "energy_above_that_mixture_meV_per_atom": 96}, "structure": {"cell": {"a": 3.657, "c": 15.813}, "sites": [["Y", "2g", 0, 0, 0.3357], ["Y", "2h", "1/3", "2/3", 0.1665], ["In", "1a", 0, 0, 0], ["C", "2i", "2/3", "1/3", 0.2551], ["Bi", "1d", "1/3", "2/3", 0.5]], "relaxed_in": "r²SCAN", "before_relaxation": {"source": "a calculated one from the Open Quantum Materials Database", "space_group": "P-6m2", "cell": {"a": 3.646, "c": 15.992}, "sites": [["Y", "2g", 0, 0, 0.3346], ["Y", "2h", "1/3", "2/3", 0.167], ["In", "1a", 0, 0, 0], ["C", "2i", "2/3", "1/3", 0.2543], ["Bi", "1d", "1/3", "2/3", 0.5]]}}, "notes_on_the_results": {"notes": ["Through its 3 C, each Y shares edges with 3 Y, and corners with 9 Y (Y–C–Y 92 to 178°). That count leaves out In and Bi.", "The formation energy is relative to hcp Y (ferromagnetic in r²SCAN, unlike the real metal; the moments lower that metal by about 40 meV per Y atom), tetragonal In, graphite and rhombohedral Bi.", "No lower state came from starting with parallel spins."]}, "run_times": {"relaxation_and_ground_state": ["The learned potential PET-MAD, first guess at the structure, which DFT may not use (8 atoms): 18 s on 4 vCPUs (AMD EPYC).", "r²SCAN single point, 5 runs (8 atoms): from 11 s (300 k-points, light settings) to 24 s (784 k-points) on 4 vCPUs, summing to 89 s.", "r²SCAN relaxation (8 atoms, 300 k-points, 5 steps): 21 s on 4 vCPUs (Intel Xeon).", "r²SCAN single point with band energies (8 atoms, 363 k-points, bands at 125 k-points): 33 s on 4 vCPUs (Intel Xeon).", "r²SCAN single point with density of states (8 atoms, 128 k-points, 1,024-point k-mesh for the density of states): 21 s on 4 vCPUs (Intel Xeon).", "r²SCAN+SOC single point with density of states (8 atoms, 128 k-points, 1,024-point k-mesh for the density of states): 21 s on 16 vCPUs (AMD EPYC).", "Together these used 18 vCPU-minutes."]}}